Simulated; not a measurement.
{"formula": "BaLa2In2S7", "space_group": "Pbam", "property": "an insulator's gap by GW with its levels iterated, and r²SCAN's screening held", "method": {"name": "evGW₀, starting from the crystal as relaxed in r²SCAN", "program": "VASP 6.6.1; our DFT code", "as_run": ["evGW₀, by VASP on top of our DFT code's G₀W₀, on the structure that r²SCAN relaxed in our DFT code, without spin–orbit coupling or phonons. The levels in G are iterated, while the orbitals and the screening stay r²SCAN's."], "by_quantity": ["band gap, least direct gap: evGW₀"], "in_general": "The quasiparticle levels are put back into the Green's function until they reproduce themselves, while the orbitals and the screening stay r²SCAN's. That suits s and p semiconductors, and fails where r²SCAN's bands are poor. Spin–orbit coupling and phonons are left out. On nine simple solids it missed measured gaps, with phonons' effect removed, by 0.1 eV on average and 0.4 at worst. Our DFT code calculates the first step and VASP the further cycles. Our own scripts extrapolate the first step in plane waves and k-points, add the cycles' change, and interpolate onto denser bands."}, "notes": ["evGW₀, by VASP on top of our DFT code's G₀W₀, on the structure that r²SCAN relaxed in our DFT code, without spin–orbit coupling or phonons. The levels in G are iterated, while the orbitals and the screening stay r²SCAN's."], "values": {"band_gap_by_evGW₀_in_eV": 2.79, "least_direct_gap_by_evGW₀_in_eV": 2.79}, "structure": {"cell": {"a": 11.678, "b": 12.505, "c": 4.09}, "sites": [["Ba", "2a", 0, 0, 0], ["La", "4g", 0.1195, 0.3551, 0], ["In", "4h", 0.2087, 0.6212, 0.5], ["S", "2d", 0, 0.5, 0.5], ["S", "4g", 0.1402, 0.7141, 0], ["S", "4h", 0.0861, 0.1944, 0.5], ["S", "4h", 0.2136, 0.9373, 0.5]], "relaxed_in": "r²SCAN", "starting_structure": "a calculated one from the Open Quantum Materials Database"}, "notes_on_the_results": {"notes": ["Band gap by evGW₀: 2.79 eV, direct, at Γ.", "Between the two edge states r²SCAN gives a gap of 1.77 eV, one step of GW from it gives 2.60 and evGW₀ gives 2.79.", "One step keeps only the share Z of the correction, 0.77 at the top and 0.80 at the bottom, and iterating the levels restores part of the rest.", "Convergence: the first step is our DFT code's, extrapolated in its k-mesh and basis, with a remainder that is fitted to higher cutoffs in small cells. What the cycles add to it is VASP's, on 3 k-points with the screening cut off at 100 eV. The numerical error is about ±0.09 eV, its largest part from the first step's extrapolations.", "Spin–orbit coupling changes r²SCAN's gap by under 0.02 eV, which isn't included."], "on_the_method": {"caveats": ["The numerical error is about ±0.09 eV, its largest part from the first step's extrapolations."], "uncertainty_of_the_calculation": {"band gap": "0.09 eV"}}}, "run_times": {"this_calculation": ["Our DFT code, G₀W₀@r²SCAN quasiparticle energies with their ground state, 3 runs (24 atoms): from 76 s (2 k-points, 1,456 bands, 100 eV screening cutoff) to 2.1 min (2 k-points, 1,575 bands, 105 eV screening cutoff) on 4 vCPUs (Intel Xeon), summing to 5.5 min.", "Our DFT code, G₀W₀@r²SCAN quasiparticle energies with their ground state, 2 runs (24 atoms): 84 s (12 k-points, 1,456 bands, 100 eV screening cutoff) and 95 s (2 k-points, 2,990 bands, 165 eV screening cutoff) on 16 vCPUs.", "Our DFT code, G₀W₀@r²SCAN quasiparticle energies with their ground state (24 atoms, 2 k-points, 5,802 bands, 260 eV screening cutoff): 3.7 min on 60 vCPUs (AMD EPYC).", "Our DFT code, r²SCAN single point with band energies (24 atoms, 20 k-points, bands at 5 k-points): 23 s on 4 vCPUs (Intel Xeon).", "Our DFT code, r²SCAN+SOC single point with band energies (24 atoms, 20 k-points, with a search for the band edges over many further k-points): 43 s on 16 vCPUs (AMD EPYC)."]}}